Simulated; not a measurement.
{"formula": "FeOF", "space_group": "I4_1/a", "property": "magnetic ground state among collinear orders", "method": {"name": "r²SCAN+U (U = 2.5 eV on Fe)", "program": "dft", "known_error": "On oxides and halides with a U in our tests, it told rightly whether a magnet has a net moment or is an antiferromagnet in 158 of 184, missed measured ordered moments by 0.3 μB on average, and gave an order to 10 of 11 that really have none. Its competing phases and elements may have used any of our builds. Put on one zero, their energies agreed within 0.13 meV per atom in nine of ten, but about one magnetic run in fifty ended in another state."}, "notes": ["The moments are spins alone, and a site's is that within a sphere whose radius is about 0.4 of its atom's shortest bond.", "In our tests on oxides, the gap in r²SCAN with a U missed measured ones by 0.5 eV on average, and was about as often too wide as too narrow."], "caution": "Some of these results are doubtful; see the notes after them.", "structure": {"origin_choice": 2, "cell": {"a": 9.38, "c": 6.074}, "sites": [["Fe", "16f", 0.0116, 0.0143, 0.2333], ["O", "16f", 0.0958, 0.4017, 0.9955], ["F", "16f", 0.099, 0.4032, 0.504]], "relaxed_in": "r²SCAN+U (U = 2.5 eV on Fe)", "starting_structure": "a calculated one from the Materials Project"}, "values": {"magnetic_order": "antiferromagnetic", "kind_of_order_is_decided_in_this_method": true, "net_moment_μB_per_formula_unit": 0.0, "site_moments_μB": {"Fe": [3.84, -3.84], "O": [0.11, -0.11], "F": [0.06, -0.06]}, "list_of_orders": [{"order": "the ground state's order (spins opposed in none of the Fe–Fe pairs at 2.88 Å, all at 3.42 Å, all at 3.56 Å and all at 3.92 Å)", "energy_meV_per_magnetic_atom": -230}, {"order": "spins opposed in 1/4 of the Fe–Fe pairs at 2.88 Å, 3/4 at 3.42 Å, 3/4 at 3.56 Å and 3/4 at 3.92 Å", "energy_meV_per_magnetic_atom": -177}, {"order": "spins opposed in half of the Fe–Fe pairs at 2.88 Å, all at 3.42 Å, half at 3.56 Å and none at 3.92 Å", "energy_meV_per_magnetic_atom": -168}, {"order": "spins opposed in half of the Fe–Fe pairs at 2.88 Å, half at 3.42 Å, 3/4 at 3.56 Å and half at 3.92 Å", "energy_meV_per_magnetic_atom": -156}, {"order": "spins opposed in all of the Fe–Fe pairs at 2.88 Å, none at 3.42 Å, all at 3.56 Å and none at 3.92 Å", "energy_meV_per_magnetic_atom": -146}, {"order": "parallel spins", "energy_meV_per_magnetic_atom": 0}]}, "ground_state": {"method": "r²SCAN+U", "program": "dft", "energy_above_hull_meV_per_atom": 10}, "notes_on_the_results": {"notes": ["By their coarse meshes of k-points, the list's energies can be several meV off.", "Another structure of this formula, one from the Materials Project in space group P4_2/m, lies 8 meV per atom below the crystal.", "Spins are parallel out to 3.26 Å, and opposed in all of the Fe–Fe pairs at 3.40 Å and in all at 3.51 Å. The spins form alternating (100) layers, 2.3 Å apart.", "This is the lowest state found from 26 collinear starts. The list's distances and energies, per Fe, are from rougher runs with fewer k-points, on the structure relaxed from parallel spins. With the two compared states relaxed and with the full k-points, this state lies 245 meV per Fe below parallel spins. The list leaves out further states, from −150 up."]}}